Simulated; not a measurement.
{"formula": "BaSrAg", "space_group": "C2/m", "property": "plasma frequency and Fermi velocity", "method": {"name": "r²SCAN", "program": "The DFT code and BoltzTraP2 26.3.1", "known_error": "In our tests on 28 metals, its plasma frequencies missed the measured ones by 13% in the median and were mostly too high, most of all in the magnets Fe and FeSn, at 1.7 and 2.6 times the measured."}, "notes": ["BoltzTraP2 interpolated the bands from 2308 irreducible k-points. The sums over the Fermi surface are at 300 K, without spin–orbit coupling. The plasma frequency is Drude's, unscreened. All electrons are taken to have one mean free path λ, which isn't calculated. Correlations that make electrons heavier are left out.", "These are the figures of the magnetic order that is given, and can change much with that order."], "values": {"plasma_frequency_eV": 2.06, "rms_fermi_velocity_1e5_m_per_s": 2.94, "resistivity_times_mean_free_path_1e-16_ohm_m2": 37.3, "lowest_plasma_frequency_eV": 1.47, "highest_plasma_frequency_eV": 2.48, "resistivity_times_mean_free_path_along_best_axis_1e-16_ohm_m2": 27.6, "resistivity_times_mean_free_path_along_worst_axis_1e-16_ohm_m2": 61.5}, "structure": {"cell": {"a": 14.908, "b": 4.5, "c": 9.743, "beta": 127.47}, "sites": [["Ba", "4i", 0.081, 0, 0.3814], ["Sr", "4i", 0.3226, 0, 0.9182], ["Ag", "4i", 0.3838, 0, 0.3195]], "relaxed_in": "r²SCAN", "starting_structure": "a calculated one from the Alexandria database"}, "ground_state": {"method": "r²SCAN", "program": "dft", "energy_above_hull_meV_per_atom": null, "magnetic_order": "antiferromagnetic", "kind_of_order_is_decided_in_this_method": null}, "notes_on_the_results": {"notes": ["The plasma frequency is 2.48 eV at 12° from the normal to the bc plane, 2.10 along b and 1.47 at 12° from c, with a root mean square of 2.06. On their own k-mesh, these sums have 0.81 states per eV and atom at the Fermi level.", "The resistivity times λ is 27.6 × 10⁻¹⁶ Ω m² at 8° from the normal to the bc plane, 35.8 along b and 61.5 at 8° from c, with a harmonic mean of 37.3.", "The remaining notes are on the crystal's structure and ground state.", "The spin density's absolute value adds up to 0.66 μB per formula unit, and the moments within atomic spheres, without their signs, to 0.03. Before it's relaxed, this state lies 4.1 meV per atom below the one without spin, and 4.3 on a finer k-mesh. Another pattern of the spins is too close in energy to rank, so the pattern is in doubt, and with it the bands near the Fermi level. DFT often gives a metal weak moments that the real one lacks, so this one's may not be real.", "The energy above the hull has no value, since the competing phases weren't searched for spins that no one atom holds, which could lower them too."]}, "run_times": {"this_property": ["r²SCAN single point with band energies (12 atoms, 240 k-points, bands at 43 k-points, spin-polarised): 7.2 min on 4 vCPUs (Intel Xeon).", "r²SCAN single point with band energies, 13 runs (12 atoms, 240 k-points, spin-polarised): from 1.8 min (bands at 320 k-points) to 10 min (bands at 462 k-points) on 16 vCPUs (Intel Xeon), summing to 56 min.", "BoltzTraP2, band interpolation and Boltzmann transport, 5 runs (12 atoms, 18 bands): from 4 s (43 irreducible k-points) to 35 s (2,308 irreducible k-points) on 4 vCPUs, summing to 55 s.", "Together these used 15 vCPU-hours."]}}